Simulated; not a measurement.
{"formula": "C15H14N2O3", "space_group": "Cc", "property": "orbital make-up of the electronic states", "method": {"name": "r²SCAN+rVV10, with Löwdin's projections of the states", "program": "our DFT code", "known_error": "In our tests on 61 crystals, our DFT code and VASP agreed within 0.05 eV on a centre and 1 point on a share nine times in ten, but another choice of orbitals often changes a share by 10 to 60% of itself, and typically moves a centre by 0.1 eV, or by 0.3 for an early metal's d and 0.7 for a metal's p."}, "notes": ["Our DFT code projects the states on free atoms' orbitals, made orthogonal by Löwdin's method, and our own script averages over energy, so counts and shares are approximate.", "A shell's centre is the mean energy of the middle 80% of its filled states, over all its element's atoms, and its marks are the means around their 10% and 90% points. Its count includes its share of the bonds, so a formally empty shell has one too.", "What a shell has below the lowest energy that is counted, as in the 2s bands of N, O and F, is left out, so its count can be short.", "Energies are from the valence-band top, and states are counted down to −12 eV. A shell may have gaps between its marks, so its centre is a mean and needn't be a level. Weight in a distant band can pull a mark far out, and the centre too.", "The shares of the highest filled and the lowest empty state are means over any states that are degenerate with them. Those within 0.3 eV can differ, since a flatter band nearby can outweigh that state.", "The rest of the states lies in shells that aren't named, such as most elements' outer s, or in no orbital, as between the atoms."], "caution": "The crystal's structure or ground state is in some doubt; see the notes after the results.", "structure": {"cell": {"a": 10.246, "b": 14.425, "c": 8.38, "beta": 94.96}, "sites": [["C", "4a", 0, 0.0332, 0], ["C", "4a", 0.0043, 0.2163, 0.1161], ["C", "4a", 0.0127, 0.3106, 0.1629], ["C", "4a", 0.1469, 0.3112, 0.5652], ["C", "4a", 0.1496, 0.1429, 0.6508], ["C", "4a", 0.1713, 0.405, 0.6], ["C", "4a", 0.1781, 0.2431, 0.6827], ["C", "4a", 0.2254, 0.4317, 0.75], ["C", "4a", 0.2335, 0.2717, 0.8322], ["C", "4a", 0.2569, 0.3646, 0.8673], ["C", "4a", 0.3727, 0.0725, 0.2898], ["C", "4a", 0.4037, 0.2377, 0.3564], ["C", "4a", 0.4159, 0.1439, 0.4021], ["C", "4a", 0.4506, 0.3078, 0.4653], ["C", "4a", 0.4707, 0.1206, 0.5555], ["H", "4a", 0.0393, 0.1644, 0.2025], ["H", "4a", 0.044, 0.1312, 0.6427], ["H", "4a", 0.1037, 0.0489, 0.0296], ["H", "4a", 0.1483, 0.4557, 0.5065], ["H", "4a", 0.1848, 0.1205, 0.5381], ["H", "4a", 0.1948, 0.1, 0.7477], ["H", "4a", 0.2434, 0.5046, 0.7756], ["H", "4a", 0.2585, 0.2189, 0.9216], ["H", "4a", 0.2987, 0.3839, 0.9858], ["H", "4a", 0.3268, 0.2031, 0.1566], ["H", "4a", 0.3883, 0.0003, 0.3311], ["H", "4a", 0.4519, 0.478, 0.61], ["H", "4a", 0.4788, 0.0486, 0.591], ["H", "4a", 0.4898, 0.4714, 0.9258], ["O", "4a", 0.3212, 0.0883, 0.1532], ["O", "4a", 0.3513, 0.2624, 0.2125], ["O", "4a", 0.4371, 0.3946, 0.4067], ["N", "4a", 0.0604, 0.3416, 0.315], ["N", "4a", 0.0958, 0.2788, 0.4142]], "relaxed_in": "r²SCAN+rVV10", "starting_structure": "a measured one from the Crystallography Open Database"}, "values": {"filled_shells": {"C 2p": {"electrons_per_atom": 2.7, "centre_eV": -5.19, "lower_mark_eV": -9.3, "upper_mark_eV": -1.3}, "H 1s": {"electrons_per_atom": 0.6, "centre_eV": -5.74, "lower_mark_eV": -9.7, "upper_mark_eV": -3.0}, "O 2p": {"electrons_per_atom": 4.4, "centre_eV": -4.94, "lower_mark_eV": -8.7, "upper_mark_eV": -1.4}, "N 2p": {"electrons_per_atom": 3.2, "centre_eV": -4.13, "lower_mark_eV": -8.4, "upper_mark_eV": -0.2}}, "shares_within_0.3_eV_of_the_valence_band_top_percent": {"N 2p": 40, "C 2p": 38, "O 2p": 10, "H 1s": 2, "the rest": 11}, "shares_within_0.3_eV_of_the_conduction_band_bottom_percent": {"C 2p": 54, "N 2p": 33, "O 2p": 10, "H 1s": 1, "the rest": 3}, "shares_of_the_highest_filled_state_percent": {"C 2p": 70, "O 2p": 17, "N 2p": 9, "H 1s": 2, "the rest": 1}, "shares_of_the_lowest_empty_state_percent": {"C 2p": 50, "N 2p": 41, "O 2p": 6, "H 1s": 1, "the rest": 3}}, "ground_state": {"method": "r²SCAN+rVV10", "program": "our DFT code", "energy_above_hull_meV_per_atom": 261, "magnetic_order": "none"}, "notes_on_the_results": {"notes": ["The remaining notes are on the crystal's structure and ground state.", "Its volume ends 8% smaller than in the measured structure from which it began. The calculation leaves out thermal and zero-point expansion.", "In our tests on crystals of molecules, so narrow a gap in r²SCAN+rVV10 was typically 25 to 40% narrower than HSE06's, which may itself be too narrow."]}, "run_times": {"this_property": ["Our DFT code, r²SCAN+rVV10 single point with density of states (68 atoms, 3×3×3 k-mesh, 7×7×7 k-mesh for the density of states): 5.8 min on 16 vCPUs (Intel Xeon)."]}}